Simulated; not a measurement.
{"formula": "AgI", "space_group": "P6_3mc", "property": "an insulator's quasiparticle gap, as photoemission measures it", "method": {"name": "G₀W₀, starting from the crystal as relaxed in r²SCAN+rVV10", "program": "dft", "settings": {"start": "HSE06"}, "as_run": ["G₀W₀ from HSE06, by the DFT code, on the structure that r²SCAN+rVV10 relaxed in the DFT code, with the screening's full dependence on frequency and without spin–orbit coupling or phonons."], "by_quantity": ["band gap, least direct gap: G₀W₀ from HSE06"], "in_general": "One step of many-body perturbation theory corrects a starting functional's band edges for screened exchange and correlation. Excitons, phonons and spin–orbit coupling, which usually lower absorption edges, are left out. Started from r²SCAN it averaged 0.1 eV above 24 simple solids' measured gaps, and started from HSE06 0.3, scattering by 0.2. Those tests extrapolated the basis, where this calculation takes the DFT code's correction for it, and their errors needn't hold where compact d or f levels form a band edge. The DFT code calculates the quasiparticle levels. Our own scripts extrapolate them in k-points, apply the DFT code's correction for the incomplete basis, interpolate the corrections onto the crystal's denser bands, and for heavy atoms may estimate spin–orbit coupling from its effect in r²SCAN."}, "notes": ["G₀W₀ from HSE06, by the DFT code, on the structure that r²SCAN+rVV10 relaxed in the DFT code, with the screening's full dependence on frequency and without spin–orbit coupling or phonons."], "caution": "Some of these results are doubtful; see the notes after them.", "structure": {"cell": {"a": 4.605, "c": 7.538}, "sites": [["Ag", "2b", "1/3", "2/3", 0], ["I", "2b", "1/3", "2/3", 0.3742]], "relaxed_in": "r²SCAN+rVV10", "starting_structure": "a measured one from the Crystallography Open Database"}, "values": {"band_gap_by_G₀W₀_from_HSE06_in_eV": 3.41, "least_direct_gap_by_G₀W₀_from_HSE06_in_eV": 3.41, "excess_of_the_least_direct_gap_over_the_band_gap_by_G₀W₀_from_HSE06_in_eV": 0}, "notes_on_the_results": {"notes": ["Band gap by G₀W₀: 3.41 eV, direct, at Γ.", "In HSE06, G₀W₀'s two edge states lie 2.53 eV apart. With bare exact exchange in place of HSE06's exchange and correlation they would lie 8.7 eV apart, so screening takes back 5.3 eV. The quasiparticles' weights Z are 0.80 at the top and 0.83 at the bottom.", "Convergence: 48 k-points, with the screening and the empty bands cut off at 100 eV, give an unconverged 2.93 eV between the final edge states. Extrapolating the mesh, from 18 and 48 points, changes that by +0.02 eV. The DFT code's own correction for the incomplete basis, taken from two further runs on that finer mesh, one without it and one with it and with the program's own choice of bands and screening cutoff, changes those states' separation by +0.46 eV. The numerical error is about ±0.25 eV, mostly from the basis. That error's share from the basis isn't measured for this crystal, but is taken as 40% of the correction, and at least 0.25 eV.", "The compact d levels of Ag converge very slowly with the basis in GW, so where they form a band edge, the gap rests on the DFT code's correction for that basis, and may be off by a few tenths of an eV. Spin–orbit coupling narrows r²SCAN's gap by 0.22 eV."], "on_the_method": {"caveats": ["The compact d levels of Ag converge very slowly with the basis in GW, so where they form a band edge, the gap rests on the DFT code's correction for that basis, and may be off by a few tenths of an eV.", "The numerical error is about ±0.25 eV, mostly from the basis. That error's share from the basis isn't measured for this crystal, but is taken as 40% of the correction, and at least 0.25 eV."], "uncertainty_of_the_calculation": {"band gap": "0.25 eV"}}}, "run_times": {"this_calculation": ["G₀W₀@HSE06 quasiparticle energies with their ground state, 2 runs (4 atoms, 350 bands, 100 eV screening cutoff): 76 s (18 k-points) and 2.5 min (48 k-points) on 4 vCPUs (AMD EPYC).", "G₀W₀@HSE06 quasiparticle energies without the basis correction, with their ground state (4 atoms, 48 k-points, 350 bands, 100 eV screening cutoff): 55 s on 4 vCPUs (Intel Xeon).", "G₀W₀@HSE06 quasiparticle energies with the basis correction, with their ground state (4 atoms, 48 k-points, 221 bands, 101 eV screening cutoff): 60 s on 4 vCPUs (Intel Xeon).", "r²SCAN+rVV10 single point with band energies (4 atoms, 75 k-points, bands at 10 k-points): 5 s on 4 vCPUs (AMD EPYC).", "r²SCAN single point, 2 runs (4 atoms): 2 s (75 k-points) and 4 s (320 k-points) on 4 vCPUs (AMD EPYC).", "r²SCAN single point with band energies, 2 runs (4 atoms, 75 k-points): 2 s (bands at 3 k-points) and 6 s (bands at 60 k-points) on 4 vCPUs (AMD EPYC).", "r²SCAN+SOC single point with band energies (4 atoms, 75 k-points, with a search for the band edges over many further k-points): 12 s on 16 vCPUs (AMD EPYC).", "Together these used 27 vCPU-minutes."]}}